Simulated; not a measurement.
{"material": "amorphous SiO₂/largely crystalline HfO₂ with an oxide layer of 75% Sn and 25% La", "family": "dipole layers between amorphous silica and largely crystalline hafnia", "design": {"dopant": "Sn", "codopant": "La", "share": 25}, "added_cations_1e14_per_cm2": {"La": 1.81, "Sn": 5.44}, "method": "Learned potentials made this structure. NEP89 quenched the two films, and PET-MAD relaxed them, and then, with every mass set to 25 u, melted the middle of the stack at 5000 K, held it at 3200 K for 4.5 ps, cooled it to 1400 K in 9 ps and then to 100 K, and relaxed it. r²SCAN at 500 eV (PAW, Γ point, dipole correction) then relaxed it for up to 12 steps, towards 0.12 eV/Å. Atoms tagged 0 stayed where the potentials put them, and those tagged 2 moved as one body. The undoped stacks' and crystalline oxides' values were calculated beforehand in the DFT code, with the same PAW files. A threshold shift is the vacuum step of a blank, which is the same stack with a layer of HfO₂, less this stack's.", "check_against_measurements": "This method missed its check: for six elements, differences between mean shifts were 0.32 V off, where 0.25 was allowed and predicting no change gives 0.44. That supports a large change's direction, and not its size. The other quantities are unchecked. No measured shift was compared for Sn.", "limits": "There is no silicon channel, gate metal or fixed charge, and the layer was put at the interface by hand. The potentials have no explicit long-range electrostatics. PET-MAD's energies favour large dipoles more than r²SCAN's do, so it probably exaggerates differences between layers. The slab's free faces can set its gap. The melt's height is fixed by an assumed volume for each oxide, which the added thickness mostly repeats.", "note": "This is one small glass. Its step scatters from glass to glass by 0.6 to 1.2 V, depending on the layer, so only the mean of many is a prediction. A state's shares are as the DFT code divides it among the atoms, and another division would give other shares.", "zero_of_the_shifts": "The blank only adds HfO₂ to HfO₂, which should shift nothing, yet its vacuum step lies 0.26 ± 0.05 V from that of the stack with no layer, for an unknown cause. So the zero of these shifts is unsure by about that much, and those from the blank were mostly more negative than the measured ones. This layer's mean shift is negative from the blank and positive from the stack with no layer, so the calculation doesn't show which way it moves a threshold.", "threshold_shift_of_all_cells_V": {"mean": -0.218, "standard_error": 0.074, "cells": 124, "mean_from_the_stack_with_no_layer": 0.048}, "r2SCAN": {"vacuum_step_hafnia_less_silica_eV": -1.463, "slab_gap_eV": 2.882, "highest_filled_state_shares": {"O": 0.96, "Si": 0.01, "Hf": 0.02, "La": 0.0, "Sn": 0.01}, "lowest_empty_state_shares": {"O": 0.59, "Si": 0.02, "Hf": 0.03, "La": 0.01, "Sn": 0.35}, "threshold_shift_V": 0.667, "largest_force_left_eV_per_angstrom": 0.903, "dopants": {"La": {"effective_coordination_number": 6.49, "oxygen_bond_angstrom": 2.511, "share_of_its_oxygens_on_Si": 0.31, "share_of_its_oxygens_on_Hf": 0.62}, "Sn": {"effective_coordination_number": 5.12, "oxygen_bond_angstrom": 2.031, "share_of_its_oxygens_on_Si": 0.16, "share_of_its_oxygens_on_Hf": 0.64}}, "Si_O_Si_bridges": 44, "oxygens_on_one_Si": 8, "O_O_bonds": 0}, "structure_from_the_learned_potentials": {"cell_angstrom": [10.5, 10.5, 29.0], "elements": "O Si O O Si O O O Si O O O Si Si O O Si O O Si Si Si O O O O O O O Si Si O O Si O Si Si O Si O O O O O O O Si O O Si O Si O Si O Si O O O Si O O O Si O O Si Si O O O O O O Hf O O Hf O Hf O Hf O O Hf O O O O O O Hf O O Hf Hf O O Hf O Hf O O O O O O Hf Hf Hf O Hf O Hf Hf O Hf O O O O Hf O O O Hf Hf O O Hf O O O Hf O O Hf O O O Hf O O O La O O Sn O O O La Sn Sn O O O O O O Sn Sn O O O O Sn", "tags": "11101001111001111000000001101101110011010000100011111010011010010000101122212222121121212211212111112211211111222112112211221221122212111222122111111111111111111111111", "positions_angstrom": [[1.377, 10.093, 11.428], [10.355, 9.612, 11.833], [5.938, 6.106, 9.148], [5.727, 4.44, 7.34], [3.397, 6.861, 14.609], [9.86, 3.636, 5.94], [4.069, 10.345, 7.679], [7.46, 7.838, 10.296], [1.7, 2.366, 13.361], [6.878, 3.822, 9.692], [5.946, 7.211, 12.228], [3.89, 1.062, 5.336], [5.192, 7.603, 6.124], [6.116, 0.918, 11.03], [0.911, 4.649, 10.09], [3.196, 5.816, 9.194], [1.581, 5.986, 9.377], [2.062, 2.992, 5.689], [9.553, 6.292, 6.098], [6.739, 4.906, 8.498], [4.602, 10.347, 6.134], [10.162, 10.208, 6.566], [0.714, 2.523, 7.876], [4.682, 3.587, 5.252], [3.867, 2.398, 7.595], [7.171, 4.348, 13.913], [2.591, 1.858, 12.094], [0.279, 1.008, 5.769], [8.902, 2.291, 9.022], [8.512, 8.651, 9.41], [3.622, 2.554, 5.975], [1.447, 7.102, 10.592], [5.323, 1.577, 12.291], [6.026, 8.205, 10.978], [6.201, 0.14, 6.301], [4.479, 6.776, 8.968], [1.161, 6.988, 12.218], [0.579, 1.659, 10.3], [4.22, 1.172, 8.621], [3.012, 0.953, 9.688], [7.399, 4.626, 5.364], [4.439, 8.884, 5.426], [8.222, 4.952, 7.811], [5.248, 6.187, 5.33], [5.533, 1.285, 9.542], [1.017, 6.368, 7.806], [5.783, 4.693, 5.747], [9.318, 7.638, 8.434], [0.254, 5.651, 12.414], [0.083, 4.311, 11.504], [3.688, 8.451, 14.999], [1.956, 0.996, 10.881], [9.443, 0.046, 12.773], [8.778, 4.847, 6.264], [6.125, 9.819, 11.261], [7.301, 9.563, 6.804], [8.658, 9.953, 6.025], [0.469, 3.15, 12.582], [2.441, 6.903, 13.243], [10.303, 7.266, 7.19], [7.559, 1.674, 11.107], [10.142, 0.188, 8.12], [4.367, 7.405, 7.495], [8.106, 2.947, 10.262], [7.586, 9.566, 8.406], [0.325, 8.695, 6.536], [10.347, 1.604, 8.888], [0.586, 2.57, 6.261], [9.062, 3.957, 11.094], [6.732, 8.081, 6.401], [9.525, 9.376, 10.446], [4.677, 7.983, 10.056], [8.606, 9.48, 21.733], [5.107, 6.757, 21.933], [1.608, 8.232, 23.318], [6.746, 8.095, 19.637], [3.349, 1.836, 23.742], [10.354, 0.395, 22.212], [5.1, 4.228, 21.736], [10.354, 5.644, 22.219], [9.73, 9.683, 15.645], [5.109, 8.231, 23.323], [4.776, 6.09, 14.515], [10.301, 8.086, 19.833], [6.855, 0.393, 22.22], [3.341, 0.103, 19.835], [6.853, 1.833, 23.747], [7.152, 5.585, 16.394], [10.357, 9.527, 23.686], [1.605, 6.757, 21.93], [5.615, 2.636, 15.622], [8.598, 4.104, 19.47], [1.604, 1.508, 21.926], [10.356, 0.097, 20.099], [8.601, 2.98, 23.323], [1.509, 9.256, 19.647], [1.625, 5.277, 18.156], [10.195, 2.04, 16.204], [6.825, 1.395, 18.547], [3.337, 8.046, 19.936], [1.601, 2.979, 23.32], [6.86, 9.527, 23.696], [4.928, 5.358, 18.154], [7.938, 2.867, 17.619], [3.356, 7.087, 23.742], [6.877, 2.86, 19.948], [3.289, 2.845, 19.857], [6.546, 6.706, 17.991], [10.312, 1.361, 18.082], [6.605, 6.22, 13.803], [10.353, 1.832, 23.743], [3.355, 5.644, 22.217], [8.606, 6.758, 21.932], [5.063, 3.93, 19.623], [1.56, 3.884, 19.647], [8.604, 1.51, 21.93], [10.383, 6.622, 18.346], [3.437, 0.079, 16.612], [3.359, 9.529, 23.694], [10.358, 7.085, 23.747], [3.304, 5.348, 20.116], [8.565, 9.218, 19.614], [5.112, 9.478, 21.737], [5.105, 1.506, 21.933], [6.99, 5.421, 19.752], [8.608, 8.231, 23.32], [6.854, 5.643, 22.221], [5.608, 10.326, 17.988], [9.401, 4.955, 17.822], [3.354, 0.394, 22.216], [6.844, 4.275, 23.697], [1.611, 9.478, 21.733], [2.554, 6.318, 15.891], [5.101, 2.981, 23.322], [6.845, 0.1, 20.156], [10.424, 7.028, 16.245], [5.061, 9.181, 19.629], [8.595, 4.23, 21.739], [6.858, 7.083, 23.748], [1.601, 4.228, 21.736], [3.257, 6.581, 18.473], [10.346, 4.275, 23.693], [3.35, 4.278, 23.694], [1.648, 7.871, 18.077], [1.07, 4.375, 15.986], [4.738, 7.907, 17.835], [8.185, 7.296, 14.134], [8.674, 7.971, 15.866], [6.043, 10.216, 14.692], [8.596, 7.694, 18.012], [0.239, 8.245, 12.656], [1.547, 9.049, 15.977], [9.682, 0.888, 14.569], [5.095, 9.398, 16.199], [1.244, 10.451, 17.971], [1.724, 2.598, 17.862], [2.309, 3.384, 14.433], [5.056, 2.393, 18.207], [8.569, 0.215, 18.189], [8.007, 1.952, 14.621], [7.303, 3.681, 15.823], [6.085, 1.546, 14.074], [10.245, 2.788, 19.53], [1.134, 1.027, 14.124], [10.338, 5.351, 20.12], [6.712, 8.157, 16.392], [3.307, 1.37, 18.192]]}, "structure_after_r2SCAN": {"cell_angstrom": [10.5, 10.5, 29.0], "elements": "O Si O O Si O O O Si O O O Si Si O O Si O O Si Si Si O O O O O O O Si Si O O Si O Si Si O Si O O O O O O O Si O O Si O Si O Si O Si O O O Si O O O Si O O Si Si O O O O O O Hf O O Hf O Hf O Hf O O Hf O O O O O O Hf O O Hf Hf O O Hf O Hf O O O O O O Hf Hf Hf O Hf O Hf Hf O Hf O O O O Hf O O O Hf Hf O O Hf O O O Hf O O Hf O O O Hf O O O La O O Sn O O O La Sn Sn O O O O O O Sn Sn O O O O Sn", "tags": "11101001111001111000000001101101110011010000100011111010011010010000101122212222121121212211212111112211211111222112112211221221122212111222122111111111111111111111111", "positions_angstrom": [[1.429, 10.126, 11.411], [10.367, 9.698, 11.71], [5.941, 6.107, 9.157], [5.727, 4.44, 7.34], [3.214, 7.181, 14.334], [9.86, 3.636, 5.94], [4.069, 10.345, 7.679], [7.417, 7.913, 10.348], [1.64, 2.572, 13.357], [6.834, 3.793, 9.659], [5.733, 7.326, 12.237], [3.89, 1.062, 5.336], [5.192, 7.603, 6.124], [6.062, 0.973, 10.95], [0.89, 4.687, 10.096], [3.176, 5.846, 9.239], [1.56, 6.01, 9.347], [2.062, 2.992, 5.689], [9.553, 6.292, 6.098], [6.739, 4.906, 8.498], [4.602, 10.347, 6.134], [10.162, 10.208, 6.566], [0.714, 2.523, 7.876], [4.682, 3.587, 5.252], [3.867, 2.398, 7.595], [7.787, 5.235, 13.917], [2.509, 1.948, 12.138], [0.279, 1.008, 5.769], [8.898, 2.282, 8.987], [8.484, 8.638, 9.402], [3.622, 2.554, 5.975], [1.286, 7.188, 10.466], [5.19, 1.822, 12.039], [5.951, 8.28, 10.988], [6.201, 0.14, 6.301], [4.479, 6.776, 8.968], [1.004, 7.075, 12.07], [0.59, 1.678, 10.296], [4.22, 1.172, 8.621], [3.072, 1.015, 9.754], [7.399, 4.626, 5.364], [4.439, 8.884, 5.426], [8.222, 4.952, 7.811], [5.248, 6.187, 5.33], [5.595, 1.268, 9.417], [1.017, 6.368, 7.806], [5.783, 4.693, 5.747], [9.318, 7.638, 8.434], [0.1, 5.748, 12.335], [-0.032, 4.394, 11.439], [3.371, 8.83, 14.41], [1.973, 1.054, 10.898], [9.533, 0.255, 12.537], [8.778, 4.847, 6.264], [5.998, 9.899, 11.272], [7.301, 9.563, 6.804], [8.658, 9.953, 6.025], [0.335, 3.257, 12.571], [2.3, 6.886, 13.003], [10.303, 7.266, 7.19], [7.537, 1.645, 11.04], [10.142, 0.188, 8.12], [4.367, 7.405, 7.495], [8.065, 2.922, 10.205], [7.586, 9.566, 8.406], [0.325, 8.695, 6.536], [10.347, 1.604, 8.888], [0.586, 2.57, 6.261], [8.995, 3.97, 11.012], [6.732, 8.081, 6.401], [9.554, 9.379, 10.361], [4.66, 8.032, 9.993], [7.969, 10.055, 21.127], [4.47, 7.332, 21.326], [0.971, 8.806, 22.712], [6.152, 8.652, 19.11], [2.712, 2.411, 23.136], [9.717, 0.97, 21.606], [4.463, 4.803, 21.13], [9.717, 6.219, 21.613], [9.291, 10.508, 15.389], [4.472, 8.806, 22.716], [4.546, 6.348, 14.403], [9.697, 8.653, 19.225], [6.218, 0.968, 21.613], [2.748, 0.639, 19.246], [6.216, 2.408, 23.141], [6.65, 5.9, 16.116], [9.72, 10.102, 23.079], [0.968, 7.332, 21.324], [5.974, 3.038, 15.502], [8.013, 4.628, 18.949], [0.966, 2.082, 21.32], [9.734, 0.679, 19.46], [7.964, 3.555, 22.717], [0.918, 9.812, 19.052], [1.006, 5.857, 17.562], [9.513, 2.975, 15.577], [6.173, 1.941, 17.889], [2.745, 8.583, 19.338], [0.964, 3.554, 22.713], [6.223, 10.102, 23.089], [4.339, 5.851, 17.686], [7.765, 3.181, 17.392], [2.719, 7.662, 23.136], [6.165, 3.477, 19.27], [2.571, 3.327, 19.298], [5.976, 7.145, 17.49], [9.631, 1.956, 17.628], [6.503, 6.757, 13.997], [9.716, 2.407, 23.137], [2.718, 6.219, 21.611], [7.969, 7.333, 21.325], [4.306, 4.362, 19.054], [0.919, 4.463, 19.056], [7.967, 2.085, 21.324], [9.809, 7.188, 17.724], [2.954, 0.487, 16.05], [2.722, 10.104, 23.087], [9.721, 7.66, 23.14], [2.63, 5.864, 19.514], [7.935, 9.752, 19.035], [4.475, 10.053, 21.131], [4.468, 2.081, 21.327], [6.561, 6.049, 19.182], [7.971, 8.806, 22.714], [6.217, 6.218, 21.614], [5.157, 10.738, 17.375], [8.95, 5.359, 17.138], [2.717, 0.968, 21.61], [6.207, 4.85, 23.09], [0.974, 10.053, 21.126], [2.267, 6.875, 15.64], [4.464, 3.556, 22.715], [6.192, 0.726, 19.544], [9.898, 7.693, 15.699], [4.462, 9.72, 19.041], [7.958, 4.805, 21.132], [6.222, 7.658, 23.141], [0.964, 4.803, 21.13], [2.669, 7.116, 17.851], [9.71, 4.85, 23.087], [2.713, 4.853, 23.088], [1.055, 8.454, 17.511], [0.654, 4.963, 15.366], [4.206, 8.405, 17.268], [7.839, 8.218, 13.662], [8.21, 8.835, 15.429], [5.864, 10.751, 14.479], [7.995, 8.274, 17.429], [0.169, 8.352, 12.605], [1.119, 9.552, 15.331], [9.455, 1.525, 14.034], [4.636, 9.818, 15.668], [0.739, 11.118, 17.419], [1.037, 3.186, 17.271], [2.235, 3.698, 14.308], [4.308, 2.795, 17.641], [7.953, 0.684, 17.598], [7.833, 2.532, 13.64], [7.69, 4.158, 15.55], [5.971, 2.049, 13.806], [9.69, 3.312, 19.123], [0.971, 1.34, 14.2], [9.696, 5.926, 19.496], [6.148, 8.374, 15.631], [2.536, 1.842, 17.564]]}, "run_times": ["melt and quench of 2 cells with the learned potential PET-MAD, 64 runs (167 atoms): 2,199 to 6,487 s each on 4 vCPUs (AMD EPYC, Intel Xeon).", "r²SCAN relaxation, 127 runs (167 atoms): 126 to 1,233 s each on 16 vCPUs (AMD EPYC, Intel Xeon).", "HSE06 single point, 4 runs (167 atoms): 661 to 1,401 s each on 16 vCPUs (AMD EPYC, Intel Xeon)."]}